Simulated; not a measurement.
{"formula": "CoRh6Pt", "space_group": "P4/mmm", "property": "orbital make-up of the electronic states", "method": {"name": "r²SCAN, with Löwdin's projections of the states", "program": "our DFT code", "known_error": "In our tests on 61 crystals, our DFT code and VASP agreed within 0.05 eV on a centre and 1 point on a share nine times in ten, but another choice of orbitals often changes a share by 10 to 60% of itself, and typically moves a centre by 0.1 eV, or by 0.3 for an early metal's d and 0.7 for a metal's p."}, "notes": ["Our DFT code projects the states on free atoms' orbitals, made orthogonal by Löwdin's method, and our own script averages over energy, so counts and shares are approximate.", "A shell's centre is the mean energy of the middle 80% of its filled states, over all its element's atoms, and its marks are the means around their 10% and 90% points. Its count includes its share of the bonds, so a formally empty shell has one too.", "Energies are from the Fermi level, and states are counted down to −12 eV. A shell may have gaps between its marks, so its centre is a mean and needn't be a level. Weight in a distant band can pull a mark far out, and the centre too.", "Densities of states are of both spins, and are converged to about 5%, except beside narrow peaks and in dips. Those at the Fermi level are averaged over about 0.1 eV, so beside a steep edge they take in its tail.", "The rest of the states lies in shells that aren't named, such as most elements' outer s, or in no orbital, as between the atoms. Most metals' empty p shells aren't projected on, so their neighbours' counts and shares take in part of that weight.", "These states are calculated without spin–orbit coupling, which would split Pt 5d.", "The remaining notes are on the crystal's structure and ground state.", "r²SCAN puts the magnetic metals Cr, Fe and Co too low in energy beside many of their compounds, so one that has been made can seem unstable, most of all where that element is among its competing phases.", "r²SCAN can give a metal moments that are too large, or that the real one lacks, and can choose the wrong order."], "values": {"filled_shells": {"Co 3d": {"electrons_per_atom": 7.5, "centre_eV": -3.0, "lower_mark_eV": -5.1, "upper_mark_eV": -0.8}, "Rh 4d": {"electrons_per_atom": 8.2, "centre_eV": -2.96, "lower_mark_eV": -5.5, "upper_mark_eV": -0.6}, "Pt 5d": {"electrons_per_atom": 8.8, "centre_eV": -3.97, "lower_mark_eV": -5.9, "upper_mark_eV": -1.0}}, "states_at_the_fermi_level_per_eV_per_atom": 1.06, "mean_states_per_eV_per_atom_in_ranges_from_the_fermi_level": {"−1.5 to 0 eV": 1.36, "−0.3 to 0 eV": 1.17, "0 to 0.3 eV": 1.14, "0 to 1.5 eV": 1.01}, "shares_at_the_fermi_level_percent": {"Rh 4d": 76, "Pt 5d": 10, "Co 3d": 7, "the rest": 6}, "states_at_the_fermi_level_per_eV_per_atom_of_its_element": {"Co 3d": 0.63, "Rh 4d": 1.08, "Pt 5d": 0.88}}, "structure": {"cell": {"a": 3.806, "c": 7.564}, "sites": [["Co", "1a", 0, 0, 0], ["Rh", "1c", 0.5, 0.5, 0], ["Rh", "1d", 0.5, 0.5, 0.5], ["Rh", "4i", 0, 0.5, 0.2422], ["Pt", "1b", 0, 0, 0.5]], "relaxed_in": "r²SCAN", "starting_structure": "a calculated one from the Alexandria database"}, "ground_state": {"method": "r²SCAN", "program": "our DFT code", "energy_above_hull_meV_per_atom": 34, "magnetic_order": "antiferromagnetic"}, "notes_on_the_results": {"notes": ["Within 1.5 eV of the Fermi level the density of states, per eV and atom and averaged over about 0.1 eV, is highest (1.54) at −1.15 eV. Within 1.5 eV of the Fermi level it is lowest (0.30) at the upper end of that range."]}, "run_times": {"this_property": ["Our DFT code, r²SCAN single point with density of states (16 atoms, 243 k-points, 1,445-point k-mesh for the density of states, spin-polarised): 2.6 min on 16 vCPUs (Intel Xeon)."]}}